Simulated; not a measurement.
{"formula": "SrAu2SnSe4", "space_group": "I222", "property": "point defect", "of": {"defect": "Sn vacancy"}, "method": {"name": "r²SCAN+rVV10 supercell at one k-point, searched from several starting structures in PBEsol, corrected for its size, and set against HSE06's band edges", "program": "VASP 6.6.1, with our DFT code for the band edges and the permittivity, and pydefect 0.10.1 for the correction"}, "notes": ["Charges from +2 to −4 were calculated, in a supercell of 48 atoms whose images lie 11.4 Å apart. There, at one mean-value k-point, away from Γ, VASP relaxed 31 defect structures with PBEsol, and then, with r²SCAN+rVV10, the best at each charge that the defect held. A relaxation stops, often at its first step in the second functional, once it is predicted to gain under 4 meV more in the first or 8 meV in the second, and that gain is counted. One that runs out of steps may have up to 50 meV left. The size correction (after Kumagai and Oba) uses a static permittivity of 9 to 20 by axis.", "Each charge's spin was chosen at a k-point that splits degenerate levels, and in PBEsol unless another came close there, so a higher one may be the true one."], "caution": "Some of these results are doubtful; see the notes after them.", "values": {"stable_charges": null, "transition_levels": null, "formation_energy_with_fermi_level_at_valence_band_top_eV": null, "formation_energy_with_fermi_level_in_mid_gap_eV": null}, "structure": {"cell": {"a": 6.806, "b": 7.849, "c": 8.288}, "sites": [["Sr", "2a", 0, 0, 0], ["Au", "4h", 0.5, 0.3105, 0], ["Sn", "2d", 0, 0.5, 0], ["Se", "8k", 0.2136, 0.3077, 0.1776]], "relaxed_in": "r²SCAN+rVV10", "starting_structure": "a calculated one, made by putting other elements into a structure from the Materials Project or the Crystallography Open Database and relaxing it with the learned potential PET-OMat"}, "ground_state": {"method": "r²SCAN+rVV10", "program": "our DFT code", "energy_above_hull_meV_per_atom": 54, "magnetic_order": "none"}, "notes_on_the_results": {"notes": ["The band edges are HSE06's, by our DFT code, 1.3 eV apart. Aligned by the mean electrostatic potential, HSE06's valence-band top lies 0.20 eV below r²SCAN+rVV10's, and its conduction-band bottom 0.21 eV above r²SCAN+rVV10's, whose gap is 0.90 eV with the supercell's settings. These values leave out spin–orbit coupling, which narrows the ground state's gap by 0.03 eV. Unless it is said below, a deep level stays put while those edges move, so its depth changes by that edge's shift.", "The defect's levels aren't settled, since at a charge of +2, +1, 0, −2 and −4 the whole cell rearranged. Started from the same rearrangement, the perfect supercell gains nothing that matters in PBEsol, so the rearrangement is the defect's own, and reaches too far for this cell.", "The study goes on without counting those runs of the defect, so none of the numbers below is settled. That leaves no calculated state at a charge of +2, +1 and −4, though one there may be stable. It may lie far lower, so any formation energy below may be far too high, and any charge beyond those that were calculated is a guess. As the Fermi level rises through the gap, the defect's charge goes from 0 to −1, then −2, then −3. (0/−1) isn't settled: at a charge of 0, a state that holds its hole may be missing. (−1/−2) lies 0.42 eV above the valence-band top and 0.89 eV below the conduction-band bottom. (−2/−3) lies 0.75 eV above the valence-band top and 0.56 eV below the conduction-band bottom. It isn't known whether the defect can turn positive. At a charge of −1, −2 and −3 the hole has a wide orbital made of the band's own states, so that hole's energy is counted from the valence-band top, and moves with it from r²SCAN to HSE06.", "At a charge of −3, with one unpaired electron and 47% of the atoms' spin on two Se and two Au, its 4 nearest Se (at first 2.56 Å away) move by up to 0.2 Å outwards and 0.3 Å inwards. At a charge of −2, with two unpaired electrons and 64% of the atoms' spin on four Se and four Au, its 4 nearest Se (at first 2.56 Å away) move by 0.1 to 0.3 Å inwards. At a charge of −1, with one unpaired electron and 53% of the atoms' spin on two Se and one Au, its 4 nearest Se (at first 2.56 Å away) move about 0.2 Å inwards.", "Formation energy, not settled: 1.59 eV with the Fermi level in mid-gap (2.43 eV or less at the valence-band top and −0.28 eV at the conduction-band bottom), under the conditions of growth that favour the defect most, with a chemical potential, counted from the element at 0 K, of −0.98 eV for Sn, in equilibrium with elemental Au, solid AuSe from the Materials Project and solid SnSe₂ from the Materials Project. Where the energy is below zero, the defect would form until it had moved the Fermi level. These energies put the crystal 54 meV per atom above its competing phases of other formulas, so it is taken as level with them, which narrows the chemical potentials' range or fixes them.", "At a charge of −3 the defect can capture a hole from the valence-band top, which frees 0.75 eV. Its luminescence isn't settled, since its levels aren't, so these numbers are only for information. The atoms then move, by 6.0 amu^½ Å in mass-weighted distance, and give 0.21 eV to phonons, so the emission peaks at 0.54 eV. Of that relaxation, 0.11 eV is the correction for the cell's size, mostly for the ions' polarisation beyond it. The motion and its forces are only those within the cell. By the forces that set off that motion, the phonons' mean energy is 11 meV, and so the Huang–Rhys factor is 20. That makes the band 0.11 eV wide at half its height in the cold, and 0.25 eV at 300 K. The two states' parabolas cross 0.35 eV up, which is the classical barrier to capture without light. Any error in HSE06's gap passes into these energies.", "At a charge of +2, +1, 0, −2 and −4 at least one starting structure didn't settle, or rearranged the whole cell, and is left out. At a charge of −2 or above, the vacancy's holes can bond the anions around it in many ways. So further starting structures brought those anions together, or moved one towards the empty site. The most promising new structures, if any, were also relaxed in r²SCAN+rVV10, and count where it finds them clearly lower. A still lower one isn't ruled out. The spin isn't settled, since with three unpaired electrons the charge of −1 lies only about 0.04 eV higher than with one; and with no unpaired electrons the charge of −2 lies only about 0.07 eV higher than with two.", "These further numbers aren't settled. States at a charge of +2, +1, 0, −2 and −4 aren't counted, since the whole cell rearranged. If they are counted, then by r²SCAN+rVV10's own states, at +2, +1, 0, −1, −2, −3 and −4, (0/−2) lies 0.29 eV above the valence-band top, the metastable (0/−1) lies 0.44 eV below the conduction-band bottom, (−2/−4) lies 0.23 eV below the conduction-band bottom, the uncounted state at a charge of +2 misses being stable by 0.60 eV and the uncounted state at a charge of +1 misses being stable by 1.14 eV. A carrier in a wide orbital is counted from its band edge there, and moves with it from r²SCAN to HSE06. The energy of so spread a hole depends on the cell. At its one k-point, the perfect crystal's highest filled level lies 0.15 eV below the valence-band top. The formation energy in mid-gap is then 0.88 eV, under the conditions of growth that favour the defect most.", "The remaining notes are on the crystal's structure and ground state.", "At its size, the gap in r²SCAN+rVV10 is typically 20 to 40% too narrow, by our tests, and can be under half the real one."], "on_the_method": {"known_error": "This sort of defect wasn't checked systematically, but donors' levels deeper than 0.1 eV were 0.4 eV from measured ones on average, and anion vacancies' 0.6 eV; formation energies were 0.5 eV off for Schottky and Frenkel pairs, nearly all in halides, and a like calculation of neutral oxygen vacancies was 0.8 eV off."}}, "run_times": {"this_property": ["Our DFT code, r²SCAN single point, 2 runs (8 atoms): 11 s (45 k-points) and 18 s (192 k-points) on 4 vCPUs (AMD EPYC).", "Our DFT code, r²SCAN single point with band energies, 2 runs (8 atoms, 108 k-points): 18 s (bands at 8 k-points) and 38 s (bands at 95 k-points) on 4 vCPUs (AMD EPYC).", "Our DFT code, HSE06 single point with band energies (8 atoms, 4×4×4 k-mesh, bands at 1 k-point): 74 s on 16 vCPUs (Intel Xeon).", "Our DFT code, r²SCAN single point with band energies (8 atoms, 108 k-points, bands at 4 k-points): 7 s on 4 vCPUs (AMD EPYC).", "Our DFT code, r²SCAN DFPT Γ-point phonons, permittivity and Born charges with their ground state (8 atoms, 108 k-points, further k-points of its own for the field's response): 93 s on 16 vCPUs (Intel Xeon).", "Our DFT code, r²SCAN DFPT Γ-point phonons with their ground state (8 atoms, 384 k-points): 3.1 min on 16 vCPUs (Intel Xeon).", "pydefect, finite-size charge corrections, 31 runs: 2 to 3 s each on 4 vCPUs (AMD EPYC), summing to 64 s.", "Its runs, timed or not, include those on the perfect crystal, and any on an element, but not those behind its hull of competing phases."]}}